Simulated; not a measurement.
{"formula": "NiRh3Ga4", "space_group": "Fmmm", "property": "relaxed structure and formation energy", "method": {"name": "r²SCAN", "program": "dft", "known_error": "On alloys and other crystals with few anions or none in our tests, it missed measured formation enthalpies by 0.05 eV per atom and volumes by 1.5% on average. Its competing phases and elements may have used any of our builds. Put on one zero, their energies agreed within 0.13 meV per atom in nine of ten, but about one magnetic run in fifty ended in another state."}, "notes": ["A learned potential took the relaxation's first steps, and DFT finished it. No distortion of lower symmetry was looked for, except any that an order of spins or orbitals brings, so the crystal may be unstable against one.", "The hull is built from a list of measured and predicted phases of these elements, in the same method. Most of those were relaxed by a learned potential and then loosely by DFT, which in a few left the potential's cell as it was.", "In our tests the cohesive energies of 22 transition metals missed by 0.4 eV per atom on average, and a compound carries its elements' errors in proportion.", "The states at the Fermi level are averaged over about 0.1 eV.", "A label such as Rh1 counts that element's sites, in the structure's order.", "The formation energy is relative to ferromagnetic fcc Ni, fcc Rh and α-Ga.", "Our list of phases has no other structure of this formula, so none was compared."], "values": {"formation_energy_eV_per_atom": -0.602, "energy_above_hull_meV_per_atom": 44, "cohesive_energy_eV_per_atom": 4.64, "band_gap_eV": 0.0, "states_at_fermi_level_per_eV_per_atom": 0.37, "unenhanced_sommerfeld_coefficient_mJ_per_K2_per_mol_of_atoms": 0.87, "density_g_per_cm3": 10.14, "volume_Å3_per_atom": 13.23, "magnetic_order": "none", "dimensions_of_bonding": 3, "is_polar": false, "nearest_neighbours_Å": {"Ni–Ga": 2.57, "Rh–Ga": 2.57}, "neighbours": {"Ni": "8 Ga at 2.57 Å and 4 Rh (2 at 2.83 and 2 at 2.89 Å)", "Rh1": "8 Ga at 2.57 Å, 2 Ni at 2.89 Å and 2 Rh at 2.91 Å", "Rh2": "8 Ga (4 at 2.58 and 4 at 2.62 Å), 1 Ni at 2.83 Å and 3 Rh (2 at 2.89 and 1 at 2.91 Å)", "Ga": "2 Ni at 2.57 Å, 6 Rh (2 at 2.57, 2 at 2.58 and 2 at 2.62 Å) and 4 Ga (1 at 2.82, 2 at 2.89 and 1 at 2.91 Å)"}, "lowest_mixture_of_other_formulas": [{"formula": "RhGa", "space_group": "Pm-3m", "share_of_atoms": 0.75, "formation_energy_eV_per_atom": -0.727, "structure_is_from": "the Materials Project"}, {"formula": "NiGa", "space_group": "P6/mmm", "share_of_atoms": 0.25, "formation_energy_eV_per_atom": -0.402, "structure_is_by_analogy": true}], "energy_above_that_mixture_meV_per_atom": 44}, "structure": {"cell": {"a": 5.786, "b": 6.376, "c": 11.476}, "sites": [["Ni", "4a", 0, 0, 0], ["Rh", "4b", 0, 0, 0.5], ["Rh", "8i", 0, 0, 0.2462], ["Ga", "16j", 0.25, 0.25, 0.1231]], "relaxed_in": "r²SCAN", "before_relaxation": {"source": "a calculated one from the Alexandria database", "space_group": "Fmmm", "cell": {"a": 5.844, "b": 6.495, "c": 11.592}, "sites": [["Ni", "4a", 0, 0, 0], ["Rh", "4b", 0, 0, 0.5], ["Rh", "8i", 0, 0, 0.2458], ["Ga", "16j", 0.25, 0.25, 0.1234]]}}, "notes_on_the_results": {"notes": ["The NiGa in the mixture lies 41 meV per atom below a measured form, which is in space group Pm-3m (COD 1523760).", "No lower state came from starting with parallel or opposed spins."]}, "run_times": {"relaxation_and_ground_state": ["The learned potential PET-OMat, first guess at the structure, which DFT may not use (8 atoms): 8 s on 4 vCPUs (AMD EPYC).", "r²SCAN single point, 6 runs (8 atoms): from 10 s (288 k-points, light settings) to 21 s (864 k-points) on 4 vCPUs (AMD EPYC), summing to 92 s.", "r²SCAN single point, 4 runs (16 atoms, 144 k-points, spin-polarised, light settings): 11 to 17 s each on 16 vCPUs (AMD EPYC), summing to 52 s.", "r²SCAN relaxation, 2 runs (8 atoms): 9 s (400 k-points, 7 steps) and 14 s (864 k-points, 6 steps) on 16 vCPUs (AMD EPYC).", "r²SCAN single point with band energies (8 atoms, 432 k-points, bands at 343 k-points): 9 s on 16 vCPUs (AMD EPYC).", "Together these used 29 vCPU-minutes."]}}